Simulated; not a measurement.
{"formula": "PO2F", "space_group": "P2_12_12_1", "property": "spin–orbit splittings at the band edges", "method": {"name": "r²SCAN with spin–orbit coupling", "program": "dft", "known_error": "In our tests on 11 semiconductors with no atom heavier than tellurium, r²SCAN's split-off energies were typically 5% under the measured ones (in Carrier and Wei, arXiv:cond-mat/0403409), while its gaps are usually too narrow, and its spin splittings have had only one test against measurement (Sakano et al., arXiv:1205.3005)."}, "notes": ["The bands, and so the gap, were made self-consistent with spin–orbit coupling, with no atom moved.", "Coordinates of k are in the reciprocal axes of the conventional cell.", "The remaining notes are on the crystal's structure and ground state.", "The gap in r²SCAN+rVV10 is typically 20 to 30% too narrow, by our tests."], "caution": "The crystal's structure or ground state is in some doubt; see the notes after the results.", "structure": {"cell": {"a": 4.597, "b": 4.745, "c": 8.902}, "sites": [["P", "4a", 0.3104, 0.1588, 0.0941], ["O", "4a", 0.134, 0.2812, 0.9558], ["O", "4a", 0.2365, 0.2608, 0.2421], ["F", "4a", 0.2192, 0.158, 0.5698]], "relaxed_in": "r²SCAN+rVV10", "starting_structure": "a calculated one from the Open Quantum Materials Database"}, "values": {"r²SCAN_gap_without_the_coupling_eV": 6.48, "r²SCAN_gap_with_the_coupling_eV": 6.48, "valence_top_at": "zone-boundary point k = (0.5, 0.5, 0)", "conduction_bottom_at": "Γ", "valence_spin_splitting_meV": 0, "conduction_spin_splitting_meV": 0, "conduction_spin_splitting_coefficient_α_eV_Å": "under 0.05"}, "ground_state": {"method": "r²SCAN+rVV10", "program": "dft", "energy_above_hull_meV_per_atom": 15, "magnetic_order": "none"}, "notes_on_the_results": {"notes": ["Without the coupling, neither edge is a threefold level that lies clear of the other bands, so no split-off energy is given.", "Spins at the valence edge: the band's two branches lie within 1 meV of each other. At the zone-boundary point k = (0.5, 0.5, 0) the level is fourfold, or nearly, so no one linear coefficient describes it.", "Spins at the conduction edge: the band's two branches lie within 1 meV of each other. Near Γ they have no splitting that is linear in k, or one with a coefficient under 0.05 eV Å.", "The remaining notes are on the crystal's structure and ground state.", "The crystal's relaxation moved far from the starting structure."]}, "run_times": {"this_property": ["r²SCAN single point, 2 runs (16 atoms): 11 s (48 k-points) and 25 s (192 k-points) on 4 vCPUs (AMD EPYC).", "r²SCAN single point with band energies (16 atoms, 48 k-points, bands at 84 k-points): 13 s on 16 vCPUs (AMD EPYC).", "r²SCAN single point with band energies (16 atoms, 48 k-points, bands at 19 k-points): 15 s on 4 vCPUs (AMD EPYC).", "r²SCAN+SOC single point with band energies (16 atoms, 48 k-points, with a search for the band edges over many further k-points): 44 s on 16 vCPUs (AMD EPYC).", "Together these used 19 vCPU-minutes."]}}